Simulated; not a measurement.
{"formula": "Zn8Ga6Al", "space_group": "R-3", "property": "Bader charges", "method": {"name": "r²SCAN, with Bader's analysis of the density", "program": "our DFT code", "known_error": "In our tests on over 100 crystals, our DFT code's and VASP's mean charges of an element differed by 0.01 e in the median, and by about 0.3 e at most, in perchlorates, where our DFT code's match a calculation with all the electrons."}, "notes": ["Sites are numbered by element in the order of the structure's list, and are given only where an element's atoms differ by 0.05 e or more.", "A Bader charge is not an oxidation state: in a salt it's usually smaller, and in an alloy it also counts how the atoms share the space.", "Our own script averages the atoms' charges, and gives any maximum of the density on a bond between two like atoms of a non-metal or metalloid to those atoms.", "Electrons between the atoms, as in an electride, count as an atom's unless the density has a maximum there."], "caution": "The crystal's structure or ground state is in some doubt; see the notes after the results.", "values": {"mean_charges_e": {"Zn": -0.08, "Ga": -0.05, "Al": 0.93}, "charges_of_unlike_sites_e": {"Zn1": 0.06, "Zn2": -0.13}, "mean_basin_volumes_Å3": {"Zn": 16.8, "Ga": 17.6, "Al": 12.2}}, "structure": {"cell": {"a": 8.493, "c": 12.116}, "sites": [["Zn", "6c", 0, 0, 0.2193], ["Zn", "18f", 0.0366, 0.4222, 0.5758], ["Ga", "18f", 0.0452, 0.2141, 0.411], ["Al", "3a", 0, 0, 0]], "relaxed_in": "r²SCAN", "starting_structure": "a calculated one from the Alexandria database"}, "ground_state": {"method": "r²SCAN", "program": "our DFT code", "energy_above_hull_meV_per_atom": 130, "magnetic_order": "none"}, "notes_on_the_results": {"notes": ["The remaining notes are on the crystal's structure and ground state.", "Started from a learned potential's guess instead, DFT relaxes the crystal into another form, with space group R-3m and 16.62 Å³ per atom, which is 36 meV per atom lower, and which the energy above the hull doesn't count."]}, "run_times": {"this_property": ["Our DFT code, r²SCAN single point with Bader charges (15 atoms, 400 k-points): 21 s on 16 vCPUs (AMD EPYC)."]}}